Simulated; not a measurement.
{"formula": "PdRu2O6", "space_group": "P321", "property": "Bader charges", "method": {"name": "r²SCAN, with Bader's analysis of the density", "program": "our DFT code", "known_error": "In our tests on over 100 crystals, our DFT code's and VASP's mean charges of an element differed by 0.01 e in the median, and by about 0.3 e at most, in perchlorates, where our DFT code's match a calculation with all the electrons."}, "notes": ["A Bader charge is not an oxidation state: in a salt it's usually smaller, and in an alloy it also counts how the atoms share the space.", "Our own script averages the atoms' charges, and gives any maximum of the density on a bond between two like atoms of a non-metal or metalloid to those atoms.", "Electrons between the atoms, as in an electride, count as an atom's unless the density has a maximum there.", "The remaining notes are on the crystal's structure and ground state.", "Without a U, r²SCAN can turn an insulating oxide or halide with moments into a metal.", "r²SCAN can give a metal moments that are too large, or that the real one lacks, and can choose the wrong order."], "caution": "The crystal's structure or ground state is in some doubt; see the notes after the results.", "values": {"mean_charges_e": {"Pd": 1.43, "Ru": 1.95, "O": -0.89}, "mean_basin_volumes_Å3": {"Pd": 11.1, "Ru": 10.4, "O": 10.2}}, "structure": {"cell": {"a": 8.636, "c": 4.338}, "sites": [["Pd", "1a", 0, 0, 0], ["Pd", "2d", "1/3", "2/3", 0.4955], ["Ru", "3e", 0.3514, 0, 0], ["Ru", "3f", 0.6867, 0, 0.5], ["O", "6g", 0.1058, 0.5697, 0.2474], ["O", "6g", 0.1067, 0.2287, 0.2412], ["O", "6g", 0.2124, 0.4373, 0.7412]], "relaxed_in": "r²SCAN", "starting_structure": "a calculated one from the Alexandria database"}, "ground_state": {"method": "r²SCAN", "program": "our DFT code", "energy_above_hull_meV_per_atom": 38, "magnetic_order": "ferrimagnetic"}, "notes_on_the_results": {"notes": ["The remaining notes are on the crystal's structure and ground state.", "Its opposed Ru moments are equal, as in an antiferromagnet, and it counts as ferrimagnetic only because no symmetry relates their sites.", "The ground state leaves out spin–orbit coupling, which is strong on Ru, and can change or remove the moments, and with them the order and any gap."]}, "run_times": {"this_property": ["Our DFT code, r²SCAN single point with Bader charges (27 atoms, 360 k-points, spin-polarised): 3.6 min on 16 vCPUs (Intel Xeon)."]}}